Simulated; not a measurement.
{"formula": "Cu3N", "space_group": "Pm-3m", "property": "point defect", "of": {"defect": "Mg on Cu's site"}, "method": {"name": "r²SCAN supercell at one k-point, searched from several starting structures in PBEsol, relaxed in VASP, given its energies by single points in our DFT code, corrected for its size, and set against HSE06's band edges", "program": "VASP 6.6.1 for the supercells' structures, with our DFT code for their energies, our DFT code for the band edges and the permittivity, and pydefect 0.10.1 for the correction", "known_error": "Twenty donors' levels were 0.15 eV from measured ones on average, but the seven deeper than 0.1 eV were 0.4 off and the worst 1.4; formation energies were 0.5 eV off for Schottky and Frenkel pairs, nearly all in halides, and a like calculation of neutral oxygen vacancies was 0.8 eV off. All those tests but the oxygen vacancies' had VASP's energies for the supercells, and not our DFT code's. The cells weren't relaxed again in our DFT code, which would usually change the energies only slightly."}, "notes": ["Charges from +1 to −1 were calculated, in a supercell of 64 atoms whose images lie 10.7 Å apart. There, at one mean-value k-point, away from Γ, VASP relaxed seven defect structures with PBEsol, and then, with r²SCAN, the best at each charge that the defect held. A relaxation stops, often at its first step in the second functional, once it is predicted to gain under 4 meV more in the first or 8 meV in the second, and that gain is counted. One that runs out of steps may have up to 50 meV left. The size correction (after Kumagai and Oba) uses a static permittivity of 12.9.", "Aligned by the mean electrostatic potential, HSE06's valence-band top lies 0.70 eV below r²SCAN's, and its conduction-band bottom 0.09 eV below r²SCAN's, whose gap is 0.25 eV with the supercell's settings. Unless it is said below, a deep level stays put while those edges move, so its depth changes by that edge's shift.", "Only the nearest neighbours are listed, so longer bonds may be left out."], "caution": "Some of these results are doubtful; see the notes after them.", "values": {"host_band_gap_eV": 0.87, "stable_charges": [1, 0], "further_charges_may_be_stable": true, "transition_levels": [{"charges": "+1/0", "above_valence_band_eV": 0.85, "below_conduction_band_eV": 0.02, "kind": "shallow donor"}], "formation_energy_with_fermi_level_at_valence_band_top_eV": {"+1": -0.02, "0": 0.83}, "formation_energy_with_fermi_level_in_mid_gap_eV": 0.41, "growth_for_these_energies": {"chemical_potentials_from_elements_at_0_K_eV": {"Mg": -1.54, "Cu": 0.0}, "in_equilibrium_with": ["the phases into which the crystal would decompose, in its place", "elemental Cu", "solid Mg₃N₂ from the Materials Project"]}}, "structure": {"cell": {"a": 3.788}, "sites": [["Cu", "3c", 0, 0.5, 0.5], ["N", "1b", 0.5, 0.5, 0.5]], "relaxed_in": "r²SCAN", "starting_structure": "a measured one from the Crystallography Open Database"}, "ground_state": {"method": "r²SCAN", "program": "our DFT code", "energy_above_hull_meV_per_atom": 242, "magnetic_order": "none"}, "notes_on_the_results": {"notes": ["The formation energies and levels are from single points in our DFT code with r²SCAN, at the same k-point, on the structures that VASP relaxed: the perfect cell's and the defect's at a charge of +1. The elements' energies are our DFT code's too, as the chemical potentials are. The structures, the spins, the orbitals that decide which states count and the band masses are VASP's. So are r²SCAN's own gap and band edges above.", "The level (+1/0) is shallow: no deeper state of its electron was found by a search that began in PBEsol, and a hydrogen-like model with a calculated band mass of 0.22 free-electron masses binds it by roughly 0.018 eV.", "At a charge of +1, it has 2 N at 2.00 Å, where Cu had 2 N at 1.89 Å.", "By these energies the crystal can't form from N₂ at 1000 K and 1 bar (−1.03 eV for N), so, of the growths that its competing phases allow, the one that needs the least of that gas is taken, whether or not it is the best. These energies put the crystal 238 meV per atom above its competing phases of other formulas, so it is taken as level with them, which narrows the chemical potentials' range or fixes them.", "At a charge of −1 the extra electrons spread widely from each of the search's usual starting structures that settled in PBEsol, whose conduction band lies too low. So three distorted starting structures were relaxed again at a k-point where that band lies 0.54 eV higher. None gave a settled structure with those electrons localised in the gap. A DX centre isn't ruled out.", "With the Fermi level less than 0.02 eV above the valence-band top its energy is below zero, so it would form until it had pushed the Fermi level back. No growth is in equilibrium with so unstable a crystal. Its own atoms' chemical potentials are on average 0.24 eV higher than those that are used, and one element's may be several times that, which would shift the formation energies, but not the levels.", "The remaining notes are on the crystal's structure and ground state.", "Learned potentials relaxed some other structures of this formula and put them higher, and DFT didn't calculate them, so one may still be lower.", "In r²SCAN, a gap as narrow as this crystal's is often half the real one, or less."]}, "run_times": {"this_property": ["Our DFT code, r²SCAN single point, 3 runs: from 4 s (4 atoms, 256 k-points) to 26 s (64 atoms, 1 k-point, charged cell) on 4 vCPUs, summing to 39 s.", "Our DFT code, HSE06 single point with band energies (4 atoms, 256 k-points, bands at 1 k-point): 12 s on 16 vCPUs (AMD EPYC).", "Our DFT code, HSE06 single point (4 atoms, 256 k-points): 6 s on 16 vCPUs (AMD EPYC).", "Our DFT code, r²SCAN single point with band energies (4 atoms, 500 k-points, bands at 4 k-points): 5 s on 4 vCPUs (AMD EPYC).", "Our DFT code, r²SCAN DFPT Γ-point phonons, permittivity and Born charges with their ground state (4 atoms, 500 k-points, 5,324-point k-mesh for the density and further k-points of its own for the field's response): 89 s on 4 vCPUs (Intel Xeon).", "pydefect, finite-size charge corrections, 6 runs: 2 to 3 s each on 4 vCPUs (AMD EPYC), summing to 17 s.", "Its runs, timed or not, include those on the perfect crystal, and any on an element, but not those behind its hull of competing phases."]}}